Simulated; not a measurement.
{"formula": "TiCoGa2", "space_group": "Cmcm", "property": "orbital make-up of the electronic states", "method": {"name": "r²SCAN, with Löwdin's projections of the states", "program": "our DFT code", "known_error": "In our tests on 61 crystals, our DFT code and VASP agreed within 0.05 eV on a centre and 1 point on a share nine times in ten, but another choice of orbitals often changes a share by 10 to 60% of itself, and typically moves a centre by 0.1 eV, or by 0.3 for an early metal's d and 0.7 for a metal's p."}, "notes": ["Our DFT code projects the states on free atoms' orbitals, made orthogonal by Löwdin's method, and our own script averages over energy, so counts and shares are approximate.", "A shell's centre is the mean energy of the middle 80% of its filled states, over all its element's atoms, and its marks are the means around their 10% and 90% points. Its count includes its share of the bonds, so a formally empty shell has one too.", "Energies are from the Fermi level, and states are counted down to −12 eV, or −17 for Ti 3d, Ga 4s and Ga 4p. A shell may have gaps between its marks, so its centre is a mean and needn't be a level. Weight in a distant band can pull a mark far out, and the centre too.", "Densities of states are of both spins, and are converged to about 5%, except beside narrow peaks and in dips. Those at the Fermi level are averaged over about 0.1 eV, so beside a steep edge they take in its tail.", "The rest of the states lies in shells that aren't named, such as most elements' outer s, or in no orbital, as between the atoms. Most metals' empty p shells aren't projected on, so their neighbours' counts and shares take in part of that weight.", "The remaining notes are on the crystal's structure and ground state.", "r²SCAN puts the magnetic metals Cr, Fe and Co too low in energy beside many of their compounds, so one that has been made can seem unstable, most of all where that element is among its competing phases."], "caution": "The crystal's structure or ground state is in some doubt; see the notes after the results.", "values": {"filled_shells": {"Ti 3d": {"electrons_per_atom": 2.8, "centre_eV": -1.76, "lower_mark_eV": -4.9, "upper_mark_eV": -0.3}, "Co 3d": {"electrons_per_atom": 8.0, "centre_eV": -1.68, "lower_mark_eV": -3.2, "upper_mark_eV": -0.6}, "Ga 4s": {"electrons_per_atom": 1.1, "centre_eV": -7.12, "lower_mark_eV": -10.0, "upper_mark_eV": -2.8}, "Ga 4p": {"electrons_per_atom": 2.4, "centre_eV": -3.62, "lower_mark_eV": -8.1, "upper_mark_eV": -0.8}}, "states_at_the_fermi_level_per_eV_per_atom": 0.48, "mean_states_per_eV_per_atom_in_ranges_from_the_fermi_level": {"−1.5 to 0 eV": 0.99, "−0.3 to 0 eV": 0.6, "0 to 0.3 eV": 0.39, "0 to 1.5 eV": 0.72}, "shares_at_the_fermi_level_percent": {"Ti 3d": 41, "Co 3d": 39, "Ga 4p": 15, "Ga 4s": 1, "the rest": 4}, "states_at_the_fermi_level_per_eV_per_atom_of_its_element": {"Ti 3d": 0.78, "Co 3d": 0.75, "Ga 4s": 0.012, "Ga 4p": 0.15}}, "structure": {"cell": {"a": 3.973, "b": 9.11, "c": 6.168}, "sites": [["Ti", "4c", 0, 0.0726, 0.25], ["Co", "4c", 0, 0.8058, 0.25], ["Ga", "8f", 0, 0.3625, 0.0441]], "relaxed_in": "r²SCAN", "starting_structure": "a calculated one from the Alexandria database"}, "ground_state": {"method": "r²SCAN", "program": "our DFT code", "energy_above_hull_meV_per_atom": 80, "magnetic_order": "antiferromagnetic", "kind_of_order_is_decided_in_this_method": false}, "notes_on_the_results": {"notes": ["Within 1.5 eV of the Fermi level the density of states, per eV and atom and averaged over about 0.1 eV, is highest (1.29) at −1.10 eV. Within 1.5 eV of the Fermi level it is lowest (0.29) at +0.40 eV.", "The remaining notes are on the crystal's structure and ground state.", "The magnetic order is undecided, since the lowest states are too close to rank with confidence. Only some starts reach its moments, and DFT often gives such a metal moments that the real one lacks, so this one's may not be real."]}, "run_times": {"this_property": ["Our DFT code, r²SCAN single point with density of states (16 atoms, 216 k-points, 1,496-point k-mesh for the density of states, spin-polarised): 1.8 min on 16 vCPUs (Intel Xeon)."]}}